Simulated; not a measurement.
{"formula": "BaYbCo4O7", "space_group": "Cc", "property": "relaxed structure and formation energy", "method": {"name": "r²SCAN+U (U = 2.3 eV on Co)", "program": "dft", "known_error": "On oxides and halides with a U in our tests, it missed measured formation enthalpies by 0.03 eV per atom and volumes by 1% on average."}, "notes": ["A learned potential took the relaxation's first steps, and DFT finished it. No distortion of lower symmetry was looked for, except any that an order of spins or orbitals brings, so the crystal may be unstable against one.", "The values with spin–orbit coupling rest on a further run, with no atom moved and the spins started along c. All the others leave it out.", "The hull is built from a list of measured and predicted phases of these elements, in the same method. Most of those were relaxed by a learned potential and then loosely by DFT, which in a few left the potential's cell as it was.", "The energies of the metals with a U, and of O₂, F₂ and Cl₂, each have a shift that is fitted to measured formation enthalpies.", "A label such as Co1 counts that element's sites, in the structure's order.", "The formation energy is relative to bcc Ba, fcc Yb, Co's fitted energy and O₂'s fitted energy.", "r²SCAN binds trivalent Yb too weakly, by about 0.6 eV for each Yb atom beyond its usual error, and divalent YbCl₂ by 0.4, in our tests against measurement. It also puts Yb's filled 4f levels too high, which narrows the gap of a compound of divalent Yb or closes it.", "Beside the open 4f shell of trivalent Ce, Eu or Yb, the gap in r²SCAN+U usually opens at the 4f levels, and was 4 to 8 times too narrow in our tests on five oxides.", "r²SCAN+U can choose the wrong magnetic order, or give one to a crystal that really has none.", "With a U, an order of the d orbitals can distort a crystal far more than it really does."], "caution": "Some of these results are doubtful; see the notes after them.", "values": {"formation_energy_eV_per_atom": -1.97, "energy_above_hull_meV_per_atom": 0, "band_gap_eV": 0.53, "gap_is_direct": true, "least_direct_gap_eV": 0.53, "density_g_per_cm3": 6.26, "volume_Å3_per_atom": 13.43, "magnetic_order": "ferrimagnetic", "kind_of_order_is_decided_in_this_method": true, "net_moment_μB_per_formula_unit": 2.0, "formation_energy_with_spin_orbit_eV_per_atom": -1.979, "band_gap_with_spin_orbit_eV": 0.54, "dimensions_of_bonding": 3, "is_polar": true, "nearest_neighbours_Å": {"Co–O": 1.83, "Yb–O": 2.21, "Ba–O": 2.72}, "neighbours": {"Ba": "12 O at 2.72 to 3.55 Å [BaO₁₂ anticuboctahedron]", "Yb": "6 O at 2.21 to 2.27 Å [YbO₆ octahedron, angles 82 to 99°]", "Co1, Co3 and Co4": "4 O at 1.93 to 1.99 Å [CoO₄ tetrahedron, angles 103 to 125°]", "Co2": "4 O at 1.83 to 1.91 Å [CoO₄ tetrahedron, angles 101 to 119°]", "O1": "4 Co (1 at 1.91, 2 at 1.98 and 1 at 1.99 Å)", "O2": "2 Co at 1.83 and 1.97 Å (107° apart), 1 Yb at 2.26 Å and 2 Ba at 3.07 and 3.23 Å", "O3, O4, O5 and O6": "2 Co at 1.85 to 1.98 Å (103 to 111° apart), 1 Yb at 2.21 to 2.27 Å and 2 Ba (1 at 2.76 to 2.90 and 1 at 3.40 to 3.50 Å)", "O7": "2 Co at 1.94 and 1.95 Å (106° apart), 1 Yb at 2.21 Å and 1 Ba at 2.72 Å"}, "shortest_distances_of_other_pairs_Å": {"Co–Co": 3.02, "Ba–Co": 3.57, "Yb–Co": 3.61, "Ba–Yb": 3.78}, "lowest_mixture_of_other_formulas": [{"formula": "BaYb2CoO5", "space_group": "Pnma", "share_of_atoms": 0.346, "formation_energy_eV_per_atom": -2.92, "structure_is_from": "the Materials Project"}, {"formula": "CoO", "space_group": "P6_3mc", "share_of_atoms": 0.321, "formation_energy_eV_per_atom": -1.233, "structure_is_from": "the Materials Project"}, {"formula": "Co3O4", "space_group": "Fd-3m", "share_of_atoms": 0.179, "formation_energy_eV_per_atom": -1.309, "structure_is_from": "the Materials Project"}, {"formula": "Ba6Co5O13", "space_group": "C2", "share_of_atoms": 0.154, "formation_energy_eV_per_atom": -2.142, "structure_is_from": "our own calculations"}], "energy_above_that_mixture_meV_per_atom": 0}, "measured": ["The calculation began from the structure of COD 1528592 (Huq et al., Journal of Solid State Chemistry 179, 1136, 2006).", "Measured on BaYbCo4O7 (P31c): volume 13.37 Å³/atom (diffraction)."], "structure": {"cell": {"a": 6.271, "b": 10.84, "c": 10.271, "beta": 90.37}, "sites": [["Ba", "4a", 0, 0.1669, 0], ["Yb", "4a", 0.0065, 0.1668, 0.379], ["Co", "4a", 0.008, 0.4949, 0.4403], ["Co", "4a", 0.2605, 0.0922, 0.6856], ["Co", "4a", 0.2736, 0.4201, 0.1893], ["Co", "4a", 0.4896, 0.1708, 0.187], ["O", "4a", 0.0045, 0.4969, 0.2475], ["O", "4a", 0.0394, 0.0049, 0.7563], ["O", "4a", 0.2662, 0.2613, 0.2737], ["O", "4a", 0.273, 0.2601, 0.7331], ["O", "4a", 0.2819, 0.1034, 0.5067], ["O", "4a", 0.2852, 0.4445, 0.0005], ["O", "4a", 0.4342, 0.1701, 0.0005]], "relaxed_in": "r²SCAN+U (U = 2.3 eV on Co)", "before_relaxation": {"source": "a measured one from the Crystallography Open Database", "space_group": "P31c", "cell": {"a": 6.265, "c": 10.228}, "sites": [["Ba", "2b", "1/3", "2/3", 0], ["Yb", "2b", "1/3", "2/3", 0.3766], ["Co", "2a", 0, 0, 0.4387], ["Co", "6c", 0.1576, 0.3425, 0.6859], ["O", "2a", 0, 0, 0.2444], ["O", "6c", 0.0015, 0.515, 0.2489], ["O", "6c", 0.1158, 0.3347, 0.5005]]}}, "notes_on_the_results": {"notes": ["One structure of this formula that might lie lower, BaYbCo₄O₇ (from the Materials Project, space group Pna2_1, with 52 atoms in its primitive cell), went uncalculated, so the energy above the hull may be too low.", "The crystal's relaxation began in space group P31c with 26 atoms in the primitive cell, and didn't keep that symmetry.", "Through its 12 O, Ba shares faces with 4 Yb, edges with 12 Co, and corners with 12 Ba. Through its 6 O, Yb shares faces with 4 Ba, and corners with 12 Co. Through its 4 O, each Co shares edges with 3 Ba, and corners with 3 Yb and 6 Co (Co–O–Co 103 to 112°).", "The CoO in the mixture lies 4 meV per atom below its usual form, which is in space group Fm-3m (COD 1533087).", "No other structure of this formula was found to lie lower.", "Occupations of the d shells' natural orbitals, out of 1 for each spin, with U = 2.3 eV on Co: Co1, majority 0.99 × 4, 0.98 and minority 0.99 × 2, 0.12 × 2, 0.10; Co2, majority 1.00 × 2, 0.99 × 3 and minority 0.99, 0.34, 0.29, 0.22, 0.19; Co3, majority 0.99 × 3, 0.98 × 2 and minority 0.99 × 2, 0.14, 0.11, 0.10; Co4, majority 1.00 × 2, 0.99 × 3 and minority 0.98, 0.97, 0.13, 0.12, 0.11.", "The electrons with a U may settle in several states, and this is the lowest that a search found in this cell. The orbitals with a U have less symmetry than the starting structure, and the atoms were free to follow.", "The band gap is direct, at the zone-boundary point k = (0.5, 0.5, −0.5). Both edges of the gap belong to the minority spin. Here k is in the reciprocal axes of the conventional cell."]}, "run_times": {"relaxation_and_ground_state": ["The learned potential PET-OMat, first guess at the structure, which DFT may not use (26 atoms): 11 s on 4 vCPUs (AMD EPYC).", "r²SCAN+U single point, 3 runs (26 atoms, spin-polarised): from 2.1 min (18 k-points, light settings) to 4.9 min (48 k-points) on 4 vCPUs (AMD EPYC), summing to 9.8 min.", "r²SCAN+U single point, 94 runs: from 1.7 min (26 atoms, 60 k-points, spin-polarised, light settings) to 19 min (52 atoms, 60 k-points, spin-polarised) on 16 vCPUs, summing to 7.2 h.", "r²SCAN+U single point, 4 runs (spin-polarised): from 4.3 min (52 atoms, 36 k-points, light settings) to 26 min (52 atoms, 60 k-points) on 32 vCPUs, summing to 60 min.", "r²SCAN+U search for the lowest filling of the orbitals, 3 runs (26 atoms, 12 k-points, spin-polarised, light settings): 9.3 to 33 min each on 4 vCPUs (AMD EPYC), summing to 71 min.", "r²SCAN+U relaxation, 6 runs (spin-polarised): from 14 min (26 atoms, 60 k-points, 8 steps) to 47 min (52 atoms, 36 k-points, 12 steps) on 16 vCPUs (AMD EPYC), summing to 3.3 h.", "r²SCAN+U relaxation, 2 runs (spin-polarised): 44 min (26 atoms, 60 k-points, 15 steps) and 2.2 h (52 atoms, 36 k-points, 12 steps) on 32 vCPUs (AMD EPYC).", "r²SCAN+U relaxation, with its SCF unconverged, 3 runs (spin-polarised): from 5.1 min (26 atoms, 60 k-points) to 22 min (52 atoms, 36 k-points) on 16 vCPUs (AMD EPYC), summing to 33 min.", "r²SCAN+U single point, with its SCF unconverged, 2 runs (52 atoms, spin-polarised): 18 min (60 k-points) and 36 min (54 k-points, light settings) on 16 vCPUs (AMD EPYC).", "r²SCAN+U single point with band energies, 3 runs (26 atoms, spin-polarised): from 2.6 min (32 k-points, bands at 16 k-points) to 10 min (120 k-points, bands at 118 k-points) on 16 vCPUs (AMD EPYC), summing to 21 min.", "r²SCAN+U+SOC single point with band energies, with its SCF unconverged, 2 runs (26 atoms, 32 k-points, bands at 16 k-points): 40 to 70 min each on 16 vCPUs (AMD EPYC).", "r²SCAN+U+SOC single point with band energies (26 atoms, 32 k-points, bands at 16 k-points): 32 min on 32 vCPUs (AMD EPYC).", "Together these used 373 vCPU-hours."]}}